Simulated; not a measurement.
{"property": "binding energies and charge levels of a defect pair", "host": "silicon", "formula": "Si", "space_group": "Fd-3m", "defect": "B on a site of Si next to an interstitial Cu", "symbol": "B_Si–Cu_i", "method": "The defects' values and the gaps are calculated by DFT, and not measured. The main ones are the hybrid HSE06's, with r²SCAN's beside them where those were obtained. The program is the DFT code, a plane-wave PAW code, at 420 eV, with one mean-value k-point in each supercell. In every functional the cell is held at r²SCAN's lattice, and the host's sites and the distances between them are r²SCAN's. At each charge r²SCAN relaxed many starts in the small cell (sites, bonds made or broken, spins and random moves), and the best of those in the main cell. HSE06 then relaxed the best few at the charges that might be stable, with further starts where a carrier might settle on one atom. In the main cell the lowest states' energies add r²SCAN's change from that k-point to a 2×2×2 mesh. Charged cells have Kumagai and Oba's correction (Phys. Rev. B 89, 195205), by our own code, with the static permittivity. Band edges are the perfect crystal's in the same functional, a hybrid's from a coarse mesh plus r²SCAN's change to a fine one, and they aren't shifted to the measured gap. As a check of the size, r²SCAN's lowest structures were relaxed again in the large cell. There is no spin–orbit coupling, dispersion term or vibrational energy. Each run's spin is collinear and fixed. Open shells with no net spin were tried only on dangling bonds in a covalent crystal, or where some moments had turned over by themselves. Holes on separate anions were mostly tried only with parallel spins, so their net spin is undecided.", "known_error": "Against 60 measured levels of pairs, most of them in Si and none a deep one in an oxide, this method's HSE06 missed by 0.09 eV on average and by at most 0.42, so close levels or spins may be in the wrong order, and 14 of the 60 came out metastable or at or beyond a band's edge. Against 18 measured binding energies HSE06 missed by 0.21 eV on average and by at most 0.74, nearly always binding too strongly. Other functionals' values weren't checked against measurements. Levels in wide-gap oxides and nitrides are probably less sure, since they move with the share of exact exchange. The large cell moved about 95% of r²SCAN's levels and bindings by 0.09 eV or less, though it tends to move a layered host's further. Searching 61 defects again, with three times the random moves, found a lower state in HSE06 for 5 of them, by 0.2 to 0.5 eV, and at 7 of 183 stable charges.", "definitions": "The two parts are nearest neighbours of their kinds of site, and an interstitial lies beside its partner or on an atom beside it. A binding energy is the separate parts' energy less the pair's, so it's positive where they attract. At a fixed charge the parts share it in the cheapest way that their counted states allow, which may leave a hole (h⁺) or an electron (e⁻) to the crystal. At a given Fermi level each has its own stable charge, and electrons come and go at that level. A neutral defect is the lowest of its neutral state and its charged ones with their carriers given to the crystal, at the band's edge or self-trapped. Each charge has the lowest sites, shape and spin that were found for it, so a level may join states on unlike sites. Levels are thermodynamic. Stable charges, structures and unlabelled values are HSE06's. A level at or just beyond an edge is of a localised state, and may lie inside the real gap, above all where HSE06's is too narrow. Another functional's values are for the same charges, from its own valence band, and may lie outside its own gap. They're left out where no such state was obtained in it, or its lowest isn't counted. A state isn't counted if a carrier has over 30% of its weight spread on the far half of the atoms, so shallow, hydrogen-like levels are missing, and such a donor or acceptor shows as charged across the gap. Nor is one in which the host breaks down at an extreme charge, by joining its anions with more holes than the parts bring or by further atoms leaving their sites, though most that have a milder charge's shape do count, as do most pairs with v_O at +2. Such states weren't searched in full. A state's energy is its cell's less the perfect cell's, with its electrons exchanged at the valence band's top and no reservoir for its atoms. Its nearest atoms are in Å from its middle. An atom's moment is the spin in its share of the cell, which can be a neighbour's dangling bond's. A small v is a vacancy.", "notes_with_values_in_HSE06_unless_they_name_another_method": [], "band_gap_eV": {"HSE06": 1.14, "r2SCAN": 0.77}, "binding_energies": {"at_fixed_charge": [{"reaction": "B_Si(-1) + Cu_i(+1) → B_Si–Cu_i(0)", "binding_eV": {"HSE06": 0.51, "r2SCAN": 0.52, "r2SCAN_in_the_large_cell": 0.51}}], "by_fermi_level_in_HSE06": [{"fermi_level": "the valence band's top", "reaction": "B_Si(-1) + Cu_i(+1) → B_Si–Cu_i(0)", "binding_eV": {"HSE06": 0.51}}, {"fermi_level": "mid-gap", "reaction": "B_Si(-1) + Cu_i(+1) → B_Si–Cu_i(0)", "binding_eV": {"HSE06": 0.51}}, {"fermi_level": "the conduction band's bottom", "reaction": "B_Si(-1) + Cu_i(0) → B_Si–Cu_i(0) + e⁻", "binding_eV": {"HSE06": 0.39}}], "between_neutral_defects_in_HSE06": {"binding_eV": {"HSE06": 1.54}, "with_their_carriers_in_the_crystal": ["B_Si(-1)"]}}, "stable_charges_in_HSE06": [0], "charge_transition_levels": [], "parts_alone": {"B_Si": {"stable_charges_in_HSE06": [-1], "charge_transition_levels": []}, "Cu_i": {"stable_charges_in_HSE06": [1, 0], "charge_transition_levels": [{"transition": "(+1/0)", "above_valence_band_eV": {"HSE06": 1.03, "r2SCAN": 0.65, "r2SCAN_in_the_large_cell": 0.64}, "below_conduction_band_in_HSE06_eV": 0.11}]}}, "states": [{"method": "HSE06, with r²SCAN's change to the finer mesh in its energy", "charge": 0, "stable_for_fermi_levels_eV": [0.0, 1.14], "net_spin_μB": 0, "structure": "One Cu lies between the sites, with 1 B at 2.12 Å and 9 Si at 2.47 to 2.89 Å. One B lies on a 4-fold site of Si, with 4 Si at 2.06 to 2.16 Å and 1 Cu at 2.12 Å. Those two atoms are 2.12 Å apart.", "energy_eV": {"HSE06": -6142.331}, "of_which_Kumagai_Oba_correction_eV": 0, "nearest_atoms": ["Cu 0.61 0.61 -0.61", "B -0.61 -0.61 0.61", "Si -1.80 -1.80 1.80", "Si 0.62 -1.88 -0.62", "Si -1.88 0.62 -0.62", "Si 0.62 0.62 1.88", "Si 2.12 2.12 0.64", "Si -0.64 2.12 -2.12", "Si 2.12 -0.64 -2.12", "Si 0.77 3.49 -0.77", "Si 3.49 0.77 -0.77", "Si 0.77 0.77 -3.49"], "next_state_found": {"method": "HSE06, with r²SCAN's change to the finer mesh in its energy", "higher_by_eV": {"HSE06": 0.23}, "net_spin_μB": 0, "structure": "One Cu lies between the sites, with 9 Si at 2.39 to 2.70 Å and 1 B at 2.84 Å. One B lies on a 4-fold site of Si, with 4 Si at 2.08 to 2.10 Å. Those two atoms are 2.84 Å apart."}}], "search": {"charges_tried": [-2, -1, 0, 1, 2], "r2SCAN_relaxations_in_the_small_cell": 237, "r2SCAN_relaxations_in_the_main_cell": 11, "HSE06_relaxations": 6}, "host_crystal": {"lattice": "relaxed in r²SCAN", "primitive_cell_Å": ["0.0000 2.7221 -2.7221", "-2.7221 -2.7221 0.0000", "0.0000 2.7221 2.7221"], "atoms_Å": ["Si -2.0415 0.6805 -2.0416", "Si -0.6805 2.0416 2.0416"], "static_permittivity_in_r2SCAN_xx_yy_zz": [11.7, 11.7, 11.7], "supercells": {"small": {"atoms": 64, "nearest_image_Å": 10.9}, "main": {"atoms": 216, "nearest_image_Å": 16.3, "matrix": [[-3, -6, -3], [-3, 0, 3], [-3, 0, -3]], "k_point": [0.23, -0.23, -0.25]}, "large": {"atoms": 512, "nearest_image_Å": 21.8}}}, "run_times": ["search of many r²SCAN relaxations, four at a time, in the small cell, 9 runs (64 to 65 atoms): 269 to 1,005 s each on 16 vCPUs (AMD EPYC).", "r²SCAN relaxation, in the main cell, 12 runs: 70 to 236 s each on 8 vCPUs (AMD EPYC).", "HSE06 band edges, in the primitive cell (2 atoms): 7 s on 32 vCPUs (AMD EPYC).", "r²SCAN band edges, in the primitive cell, 2 runs (2 atoms): 6 to 14 s each on 32 vCPUs (AMD EPYC).", "HSE06 relaxation, in the main cell, 7 runs: 7 to 17 s each on one H100.", "r²SCAN single point, in the main cell on 2×2×2 k-points, 13 runs: 87 to 294 s each on 16 vCPUs (AMD EPYC).", "r²SCAN single point, in the main cell, 6 runs: 54 to 135 s each on 8 vCPUs (AMD EPYC).", "r²SCAN relaxation, in the large cell: 113 s on 32 vCPUs (AMD EPYC).", "r²SCAN relaxation, in the large cell, 2 runs: 10 to 17 s each on one H100."]}